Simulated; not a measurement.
{"formula": "Cs2Ca2Be3F12", "space_group": "P2_13", "property": "orbital make-up of the electronic states", "method": {"name": "r²SCAN, with Löwdin's projections of the states", "program": "our DFT code", "known_error": "In our tests on 61 crystals, our DFT code and VASP agreed within 0.05 eV on a centre and 1 point on a share nine times in ten, but another choice of orbitals often changes a share by 10 to 60% of itself, and typically moves a centre by 0.1 eV, or by 0.3 for an early metal's d and 0.7 for a metal's p."}, "notes": ["Our DFT code projects the states on free atoms' orbitals, made orthogonal by Löwdin's method, and our own script averages over energy, so counts and shares are approximate.", "A shell's centre is the mean energy of the middle 80% of its filled states, over all its element's atoms, and its marks are the means around their 10% and 90% points. Its count includes its share of the bonds, so a formally empty shell has one too.", "What a shell has below the lowest energy that is counted, as in the 2s bands of N, O and F, is left out, so its count can be short.", "Energies are from the valence-band top, and states are counted down to −12 eV, or −17 for Cs 5p. A shell may have gaps between its marks, so its centre is a mean and needn't be a level. Weight in a distant band can pull a mark far out, and the centre too.", "The shares of the highest filled and the lowest empty state are means over any states that are degenerate with them. Those within 0.3 eV can differ, since a flatter band nearby can outweigh that state.", "The empty d shell of Ca is projected on for the shares, and not for the counts.", "The empty d shell of Cs isn't projected on, so the other atoms' shares take in part of that weight.", "The d shell of Ca is wide enough to take in part of the neighbours' states, so its weight in the filled states can be too high.", "These states are calculated without spin–orbit coupling, which would split Cs 5p.", "The remaining notes are on the crystal's structure and ground state.", "The gap of a halide in r²SCAN is typically 25 to 35% too narrow, by our tests."], "caution": "Some of these results are doubtful; see the notes after them.", "values": {"filled_shells": {"Cs 5p": {"electrons_per_atom": 5.9, "centre_eV": -4.09, "lower_mark_eV": -4.3, "upper_mark_eV": -2.9}, "F 2p": {"electrons_per_atom": 5.7, "centre_eV": -1.16, "lower_mark_eV": -2.8, "upper_mark_eV": -0.1}}, "shares_within_0.3_eV_of_the_valence_band_top_percent": {"F 2p": 98, "the rest": 1}, "shares_within_0.3_eV_of_the_conduction_band_bottom_percent": {"Ca 3d": 2, "F 2p": 1, "the rest": 97}, "shares_of_the_highest_filled_state_percent": {"F 2p": 99, "the rest": 1}, "shares_of_the_lowest_empty_state_percent": {"Ca 3d": 1, "the rest": 98}}, "structure": {"cell": {"a": 10.644}, "sites": [["Cs", "4a", 0.0633, 0.0633, 0.0633], ["Cs", "4a", 0.2944, 0.2944, 0.2944], ["Ca", "4a", 0.5808, 0.5808, 0.5808], ["Ca", "4a", 0.8424, 0.8424, 0.8424], ["Be", "12b", 0.0311, 0.7382, 0.1247], ["F", "12b", 0.0032, 0.1004, 0.3475], ["F", "12b", 0.022, 0.9429, 0.7926], ["F", "12b", 0.012, 0.8175, 0.246], ["F", "12b", 0.0801, 0.169, 0.7496]], "relaxed_in": "r²SCAN", "starting_structure": "a measured one from the Crystallography Open Database"}, "ground_state": {"method": "r²SCAN", "program": "our DFT code", "energy_above_hull_meV_per_atom": 0, "magnetic_order": "none"}, "notes_on_the_results": {"notes": ["The highest energy at which Cs 5p holds most of the states is −3.93 eV, and the next band begins 0.55 eV above that.", "The rest of the states lies in shells that aren't named, such as most elements' outer s, or in no orbital, as between the atoms. At the conduction-band bottom it is so large that the named shells are a poor description. Most metals' empty p shells aren't projected on, so their neighbours' counts and shares take in part of that weight."]}, "run_times": {"this_property": ["Our DFT code, r²SCAN single point with density of states, 2 runs (76 atoms, 3×3×3 k-mesh, 6×6×6 k-mesh for the density of states): 5.2 to 6.6 min each on 16 vCPUs (Intel Xeon).", "Of these, the runs added for the analysis of the shells (methods run: r²SCAN) used 84 vCPU-minutes.", "Of these, the runs added for the analysis of the band edges (methods run: r²SCAN) used 1.8 vCPU-hours.", "A calculation may also rest on runs that weren't added for it."]}}